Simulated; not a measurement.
{"formula": "La2Rh3Au4", "space_group": "Fmmm", "property": "dilute substitutional solute", "of": {"solute": "Al"}, "method": {"name": "r²SCAN supercell, relaxed in a fixed cell and corrected for its strain", "program": "dft", "known_error": "In pure non-magnetic metals, plain r²SCAN missed 22 measured heats of solution by 0.13 eV on average and up to 0.5, 32 changes of volume by 0.6 Å³ and up to 3.8, with transition metals' the worst, and 18 bindings with a vacancy by 0.07 eV and up to 0.2, and all three heats at saturation were 0.3 to 0.7 eV too high; no compound was checked; no magnet was checked in this functional."}, "notes": ["One atom of Al took the place of one of Rh or Au or La in a ferromagnetic supercell of 54 atoms that repeats every 9.3 Å, and the atoms were relaxed in the fixed cell. Each of four unlike sites was calculated.", "An element's sites are numbered in the order in which the structure lists them.", "The values leave out spin–orbit coupling.", "The remaining notes are on the crystal's structure and ground state.", "The magnetic orders were compared without spin–orbit coupling, which is strong on Rh, and can change which is lowest.", "r²SCAN can give a metal moments that are too large, or that the real one lacks, and can choose the wrong order."], "caution": "Some of these results are doubtful; see the notes after them.", "values": {"heat_of_solution_from_its_element_eV": null, "heat_of_solution_at_saturation_eV": null, "change_of_volume_Å3_per_solute_atom": null}, "structure": {"cell": {"a": 5.435, "b": 9.311, "c": 13.928}, "sites": [["La", "8i", 0, 0, 0.3745], ["Rh", "4a", 0, 0, 0], ["Rh", "8e", 0.25, 0.25, 0], ["Au", "16m", 0, 0.1625, 0.1686]], "relaxed_in": "r²SCAN", "starting_structure": "a guess, made by putting other elements into another crystal's structure, and relaxing or resizing it with learned potentials"}, "ground_state": {"method": "r²SCAN", "program": "dft", "energy_above_hull_meV_per_atom": 0, "magnetic_order": "ferromagnetic", "kind_of_order_is_decided_in_this_method": false}, "notes_on_the_results": {"notes": ["With the Al on Rh2, a check fails. It changes the moments of atoms over 5.0 Å away by up to 0.3 μB, so the supercell has left the crystal's magnetic state. With the Al on Rh1, a check fails. It changes the moments of atoms over 5.2 Å away by up to 0.3 μB, so the supercell has left the crystal's magnetic state. So the numbers below are only as calculated, and none counts as a value.", "Its heat of solution on Rh2 is −1.53 eV, counted from fcc Al (space group Fm-3m), so dissolving it gives off heat. That is for the growth of the host that favours the solute most, with a chemical potential, counted from the element at 0 K, of −0.08 eV for Rh, in equilibrium with solid LaAu₃ from our own calculations and solid LaRh₂ from the Materials Project. The heat would be −1.31 eV on Rh1, −0.77 eV on Au and 0.76 eV on La, in the growth that favours each. So those differences needn't be site preferences. The Al prefers the site of Rh2 to that of Au by 0.75 eV where the host is grown poorest in Rh or Au, and the site of Rh2 to that of Au by 0.76 eV where it is poorest in La. At saturation the heat on Rh2 is 0.73 eV, with chemical potentials, counted from the elements at 0 K, of −2.26 eV for Al and −0.08 eV for Rh, in equilibrium with solid RhAl from the Materials Project, solid LaAu₃ from our own calculations and solid LaRh₂ from the Materials Project. That heat depends on how stable solid LaAu₃ really is, for which only a predicted structure was used. The higher the heat at saturation, the less dissolves.", "With the Al on Rh2, relaxing moves the nearest atoms: 4 Rh by 0.16 Å inwards on average; 4 Au by 0.03 Å inwards; 4 La by 0.12 Å outwards. The Al stays on the site, and as nearest neighbours has 4 Rh at 2.55 Å, 4 Au at 2.80 Å and 4 La at 3.33 Å. By the cell's stress and the host's bulk modulus, each atom of Al would shrink the crystal by 0.7 Å³, or 4% of a mean atom's volume. The Al has next to no moment. It changes the crystal's net moment by −4.30 μB.", "On Au the Al would change the volume by −1.3 Å³, and has 3 Rh at 2.48 to 2.60 Å, 4 Au at 2.77 to 3.05 Å and 4 La at 3.23 to 3.61 Å. On La it would change the volume by −8.3 Å³, ends 0.79 Å off the site, and has 3 Rh at 2.61 to 2.90 Å and 5 Au at 2.63 to 2.88 Å.", "No site between the atoms was calculated. Each cell was relaxed again after the Al had been pushed 0.3 Å off its place, so that no symmetry could hold it. That lowered the cell's energy by 0.13 eV for the lone Al on La, and the results above are for that form. A lower form may still have been missed. Zero-point motion and the entropy of vibrations are left out.", "The remaining notes are on the crystal's structure and ground state.", "The magnetic order is undecided, since the lowest states are too close to rank with confidence."]}, "run_times": {"this_property": ["Choice of a supercell: 2 s on 16 vCPUs (Intel Xeon).", "r²SCAN single point, 7 runs (spin-polarised): from 77 s (9 atoms, 960 k-points) to 15 min (54 atoms, 160 k-points) on 16 vCPUs, summing to 42 min.", "r²SCAN single point (54 atoms, 160 k-points, spin-polarised): 14 min on 32 vCPUs (Intel Xeon).", "r²SCAN relaxation in a fixed cell, 13 runs (54 atoms, 3×3×3 k-mesh, spin-polarised): from 65 s (4 steps) to 13 min (7 steps) on 16 vCPUs (Intel Xeon), summing to 80 min.", "Together these used 40 vCPU-hours.", "Its runs, timed or not, include those on the perfect crystal, but not any shared ones behind its elements' energies and its competing phases."]}}